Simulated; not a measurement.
{"formula": "ZrTi2NiPd3As4", "space_group": "Pm", "property": "band gap", "method": {"name": "HSE06, without phonons or spin–orbit coupling", "program": "dft", "known_error": "In our tests HSE06 closed several narrow gaps, of up to 0.3 eV, and an optical one of 0.75 eV. A zero can also be false where the real crystal has a lower symmetry."}, "structure": {"cell": {"a": 6.495, "b": 3.809, "c": 7.482, "beta": 89.9}, "sites": [["Zr", "1a", 0, 0, 0], ["Ti", "1a", 0.4955, 0, 0.1336], ["Ti", "1b", 0.5714, 0.5, 0.5068], ["Ni", "1b", 0.6703, 0.5, 0.8768], ["Pd", "1a", 0.4124, 0, 0.7593], ["Pd", "1a", 0.8841, 0, 0.3837], ["Pd", "1b", 0.1835, 0.5, 0.2658], ["As", "1a", 0.3011, 0, 0.4457], ["As", "1a", 0.7964, 0, 0.7009], ["As", "1b", 0.2924, 0.5, 0.9436], ["As", "1b", 0.7661, 0.5, 0.185]], "relaxed_in": "r²SCAN", "starting_structure": "a calculated one from the Open Quantum Materials Database"}, "values": {"band_gap_eV": 0.0}, "ground_state": {"method": "r²SCAN", "program": "dft", "energy_above_hull_meV_per_atom": 32, "band_gap_eV": 0.0, "magnetic_order": "none"}, "notes_on_the_results": {"notes": ["The valence and conduction bands overlap, by at least 0.55 eV."]}, "run_times": {"this_property": ["HSE06 single point with band energies (11 atoms, 105 k-points, bands at 13 k-points): 85 s on 16 vCPUs (Intel Xeon)."]}}